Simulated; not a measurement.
{"material": "amorphous SiO₂/largely crystalline HfO₂ with an oxide layer of 50% Cs and 50% Nb", "family": "dipole layers between amorphous silica and largely crystalline hafnia", "design": {"dopant": "Cs", "codopant": "Nb", "share": 50}, "added_cations_1e14_per_cm2": {"Cs": 3.63, "Nb": 3.63}, "method": "Learned potentials made this structure. NEP89 quenched the two films, and PET-MAD relaxed them, and then, with every mass set to 25 u, melted the middle of the stack at 5000 K, held it at 3200 K for 4.5 ps, cooled it to 1400 K in 9 ps and then to 100 K, and relaxed it. r²SCAN at 500 eV (PAW, Γ point, dipole correction) then relaxed it for up to 12 steps, towards 0.12 eV/Å. Atoms tagged 0 stayed where the potentials put them, and those tagged 2 moved as one body. The undoped stacks' and crystalline oxides' values were calculated beforehand in the DFT code, with the same PAW files. A threshold shift is the vacuum step of a blank, which is the same stack with a layer of HfO₂, less this stack's.", "check_against_measurements": "This method missed its check: for six elements, differences between mean shifts were 0.32 V off, where 0.25 was allowed and predicting no change gives 0.44. That supports a large change's direction, and not its size. The other quantities are unchecked. No measured shift was compared for Cs. No measured shift was compared for Nb.", "limits": "There is no silicon channel, gate metal or fixed charge, and the layer was put at the interface by hand. The potentials have no explicit long-range electrostatics. PET-MAD's energies favour large dipoles more than r²SCAN's do, so it probably exaggerates differences between layers. The slab's free faces can set its gap. The melt's height is fixed by an assumed volume for each oxide, which the added thickness mostly repeats.", "note": "This is one small glass. Its step scatters from glass to glass by 0.6 to 1.2 V, depending on the layer, so only the mean of many is a prediction. A state's shares are as the DFT code divides it among the atoms, and another division would give other shares.", "zero_of_the_shifts": "The blank only adds HfO₂ to HfO₂, which should shift nothing, yet its vacuum step lies 0.26 ± 0.05 V from that of the stack with no layer, for an unknown cause. So the zero of these shifts is unsure by about that much, and those from the blank were mostly more negative than the measured ones.", "threshold_shift_of_all_cells_V": {"mean": -1.12, "standard_error": 0.103, "cells": 126, "mean_from_the_stack_with_no_layer": -0.86}, "r2SCAN": {"vacuum_step_hafnia_less_silica_eV": -0.522, "slab_gap_eV": 3.463, "highest_filled_state_shares": {"O": 0.95, "Si": 0.0, "Hf": 0.04, "Cs": 0.0, "Nb": 0.0}, "lowest_empty_state_shares": {"O": 0.33, "Si": 0.0, "Hf": 0.05, "Cs": 0.0, "Nb": 0.62}, "threshold_shift_V": -0.212, "largest_force_left_eV_per_angstrom": 0.073, "dopants": {"Cs": {"effective_coordination_number": 6.04, "oxygen_bond_angstrom": 3.127, "share_of_its_oxygens_on_Si": 0.55, "share_of_its_oxygens_on_Hf": 0.36}, "Nb": {"effective_coordination_number": 4.79, "oxygen_bond_angstrom": 1.926, "share_of_its_oxygens_on_Si": 0.22, "share_of_its_oxygens_on_Hf": 0.5}}, "Si_O_Si_bridges": 45, "oxygens_on_one_Si": 6, "O_O_bonds": 0}, "structure_from_the_learned_potentials": {"cell_angstrom": [10.5, 10.5, 30.0], "elements": "O O Si O O O O O O O Si O O O Si Si O O Si Si O O Si Si O O Si O Si Si O Si Si Si Si Si O Si Si O Si O Si O O O O O Si O O O O O O Si O O O O O O O Si O O Si O O O O O O Hf Hf Hf O O O Hf O O O O O Hf O O O Hf Hf Hf O O O Hf O O O O O Hf O O O O O O O Hf O O O O Hf O Hf O O Hf Hf O O O Hf O O O O O Hf O Hf Hf Hf Hf O Hf O O O Hf O Hf Cs O Cs O O O O Nb O Nb O O O Nb O O Cs Nb O Cs", "tags": "10100010110100101111011010000011100011111111101011110000100000100001011122112221211122111112122221211212212122121111121221112222222111121112222111111111111111111111", "positions_angstrom": [[8.447, 8.749, 9.969], [10.096, 2.97, 6.017], [1.028, 9.681, 11.123], [10.276, 7.886, 8.14], [8.275, 9.634, 7.497], [0.673, 5.413, 7.258], [8.391, 5.194, 10.216], [6.567, 9.819, 5.352], [1.2, 6.377, 9.694], [2.127, 8.506, 11.301], [7.968, 6.648, 6.366], [5.042, 4.785, 12.711], [10.433, 0.871, 7.561], [6.603, 4.826, 8.358], [4.494, 5.946, 11.688], [10.237, 1.318, 6.007], [6.61, 2.159, 12.53], [0.39, 4.284, 10.804], [8.204, 1.814, 12.06], [1.788, 5.074, 10.418], [8.426, 7.992, 5.51], [3.524, 2.186, 11.173], [6.313, 3.776, 12.355], [3.906, 7.888, 7.916], [2.888, 5.556, 11.518], [9.047, 0.356, 5.382], [1.273, 0.52, 8.392], [5.052, 3.951, 6.536], [8.095, 9.594, 5.884], [8.754, 8.41, 8.448], [6.327, 3.739, 10.728], [3.726, 8.639, 11.058], [3.152, 2.613, 9.635], [2.573, 0.771, 5.852], [4.541, 2.48, 6.987], [5.128, 10.182, 6.017], [4.113, 10.139, 11.61], [3.166, 0.894, 12.114], [8.552, 9.214, 11.539], [7.816, 8.32, 12.577], [6.763, 5.06, 9.922], [4.399, 7.539, 12.067], [3.204, 1.76, 15.225], [2.699, 4.149, 9.476], [3.368, 1.094, 13.711], [2.347, 10.496, 7.288], [7.543, 4.422, 13.174], [4.578, 6.407, 7.767], [9.452, 3.928, 10.04], [1.614, 0.509, 11.854], [5.622, 6.091, 10.484], [8.835, 2.638, 10.789], [7.896, 7.128, 7.935], [5.435, 1.147, 6.699], [3.135, 2.264, 6.191], [9.962, 4.317, 6.979], [8.116, 0.284, 11.613], [4.354, 2.448, 8.594], [2.32, 7.533, 7.677], [6.473, 6.124, 6.009], [8.878, 5.3, 6.256], [1.109, 0.936, 5.172], [4.068, 8.431, 9.475], [0.96, 6.769, 8.152], [9.624, 3.639, 8.426], [4.681, 8.892, 6.902], [5.628, 5.337, 7.159], [1.856, 1.787, 9.171], [3.78, 10.468, 5.093], [10.188, 9.199, 11.834], [3.167, 3.378, 14.881], [0.874, 9.958, 9.535], [5.721, 5.673, 22.896], [6.975, 2.171, 24.478], [8.502, 4.076, 19.401], [6.232, 2.116, 20.843], [8.444, 5.675, 23.083], [5.721, 2.171, 22.896], [5.683, 0.422, 24.853], [3.282, 7.431, 19.662], [5.682, 7.428, 24.852], [2.105, 9.209, 19.17], [1.814, 1.384, 16.047], [10.06, 0.675, 18.08], [0.429, 3.923, 24.844], [9.56, 7.423, 23.371], [8.912, 4.946, 15.391], [7.071, 7.434, 21.201], [7.339, 5.876, 19.238], [3.339, 0.384, 19.648], [0.663, 2.236, 20.679], [6.978, 9.17, 24.478], [7.246, 0.695, 17.749], [3.196, 2.174, 23.092], [5.724, 9.168, 22.894], [9.558, 3.923, 23.37], [0.429, 0.422, 24.845], [7.11, 0.239, 20.88], [8.445, 9.172, 23.084], [4.599, 3.886, 21.166], [4.555, 9.132, 19.262], [4.308, 7.426, 23.382], [1.869, 0.472, 21.01], [8.125, 7.421, 24.901], [2.87, 3.923, 24.904], [9.826, 5.806, 19.285], [5.682, 3.925, 24.853], [2.172, 5.669, 19.177], [8.123, 3.923, 24.896], [1.72, 9.172, 24.478], [1.875, 3.879, 20.955], [0.428, 7.423, 24.845], [4.611, 5.806, 19.319], [9.834, 3.926, 21.232], [5.972, 5.69, 20.786], [4.064, 3.892, 17.519], [3.388, 3.983, 19.539], [0.472, 5.667, 22.888], [7.105, 3.984, 20.947], [1.722, 5.671, 24.476], [6.977, 5.673, 24.477], [1.105, 4.041, 16.852], [4.584, 0.404, 21.249], [8.085, 2.04, 19.797], [9.559, 0.424, 23.372], [3.193, 9.176, 23.092], [2.869, 0.424, 24.907], [3.194, 5.675, 23.09], [0.468, 2.171, 22.89], [8.125, 0.422, 24.899], [4.31, 0.424, 23.383], [9.857, 0.447, 21.03], [8.551, 7.404, 19.792], [0.673, 9.244, 20.737], [5.929, 9.113, 20.763], [4.31, 3.926, 23.381], [4.981, 1.965, 19.203], [5.982, 2.208, 17.311], [4.516, 7.447, 21.269], [0.47, 9.168, 22.89], [8.442, 2.172, 23.084], [1.722, 2.173, 24.476], [2.868, 7.423, 24.905], [0.715, 5.622, 20.738], [6.251, 6.147, 16.513], [10.328, 3.056, 18.907], [0.802, 8.588, 16.535], [9.537, 2.366, 16.042], [2.271, 2.11, 19.082], [9.069, 2.152, 13.381], [9.782, 8.999, 19.252], [2.779, 4.571, 16.319], [7.166, 3.627, 17.969], [8.318, 3.405, 14.771], [7.334, 8.978, 19.157], [9.849, 7.428, 21.313], [2.956, 6.325, 16.041], [0.381, 2.164, 17.22], [6.688, 2.872, 15.479], [4.451, 1.333, 16.15], [9.827, 6.364, 12.953], [8.414, 0.195, 19.196], [1.804, 7.429, 21.0], [6.126, 10.016, 14.112]]}, "structure_after_r2SCAN": {"cell_angstrom": [10.5, 10.5, 30.0], "elements": "O O Si O O O O O O O Si O O O Si Si O O Si Si O O Si Si O O Si O Si Si O Si Si Si Si Si O Si Si O Si O Si O O O O O Si O O O O O O Si O O O O O O O Si O O Si O O O O O O Hf Hf Hf O O O Hf O O O O O Hf O O O Hf Hf Hf O O O Hf O O O O O Hf O O O O O O O Hf O O O O Hf O Hf O O Hf Hf O O O Hf O O O O O Hf O Hf Hf Hf Hf O Hf O O O Hf O Hf Cs O Cs O O O O Nb O Nb O O O Nb O O Cs Nb O Cs", "tags": "10100010110100101111011010000011100011111111101011110000100000100001011122112221211122111112122221211212212122121111121221112222222111121112222111111111111111111111", "positions_angstrom": [[8.462, 8.748, 9.966], [10.096, 2.97, 6.017], [1.093, 9.671, 11.115], [10.276, 7.886, 8.14], [8.275, 9.634, 7.497], [0.673, 5.413, 7.258], [8.41, 5.177, 10.205], [6.567, 9.819, 5.352], [1.215, 6.364, 9.691], [2.174, 8.48, 11.302], [7.968, 6.648, 6.366], [5.125, 4.776, 12.711], [10.433, 0.871, 7.561], [6.603, 4.826, 8.358], [4.534, 5.914, 11.691], [10.237, 1.318, 6.007], [6.677, 2.151, 12.524], [0.409, 4.267, 10.796], [8.254, 1.789, 12.037], [1.807, 5.062, 10.414], [8.426, 7.992, 5.51], [3.566, 2.171, 11.148], [6.401, 3.769, 12.343], [3.906, 7.888, 7.916], [2.923, 5.522, 11.514], [9.047, 0.356, 5.382], [1.273, 0.52, 8.392], [5.052, 3.951, 6.536], [8.095, 9.594, 5.884], [8.754, 8.41, 8.448], [6.35, 3.711, 10.713], [3.773, 8.605, 11.048], [3.155, 2.608, 9.63], [2.573, 0.771, 5.852], [4.541, 2.48, 6.987], [5.128, 10.182, 6.017], [4.189, 10.108, 11.542], [3.266, 0.86, 12.078], [8.601, 9.191, 11.537], [7.918, 8.265, 12.584], [6.784, 5.036, 9.92], [4.439, 7.51, 12.063], [3.428, 1.764, 15.13], [2.705, 4.143, 9.459], [3.552, 1.018, 13.658], [2.347, 10.496, 7.288], [7.688, 4.423, 13.055], [4.578, 6.407, 7.767], [9.466, 3.912, 10.04], [1.704, 0.475, 11.863], [5.642, 6.066, 10.474], [8.862, 2.596, 10.742], [7.896, 7.128, 7.935], [5.435, 1.147, 6.699], [3.135, 2.264, 6.191], [9.962, 4.317, 6.979], [8.138, 0.249, 11.623], [4.354, 2.448, 8.594], [2.32, 7.533, 7.677], [6.473, 6.124, 6.009], [8.878, 5.3, 6.256], [1.109, 0.936, 5.172], [4.092, 8.411, 9.465], [0.96, 6.769, 8.152], [9.624, 3.639, 8.426], [4.681, 8.892, 6.902], [5.628, 5.337, 7.159], [1.854, 1.789, 9.169], [3.78, 10.468, 5.093], [10.238, 9.213, 11.801], [3.415, 3.358, 14.716], [0.92, 9.943, 9.529], [5.981, 5.772, 22.695], [7.236, 2.27, 24.276], [8.744, 4.184, 19.203], [6.49, 2.221, 20.663], [8.704, 5.774, 22.882], [5.982, 2.271, 22.694], [5.944, 0.521, 24.651], [3.525, 7.529, 19.475], [5.942, 7.527, 24.651], [2.342, 9.306, 18.976], [2.028, 1.404, 15.914], [10.32, 0.787, 17.949], [0.689, 4.023, 24.643], [9.821, 7.522, 23.169], [9.06, 5.005, 15.263], [7.327, 7.535, 21.008], [7.577, 5.976, 19.038], [3.583, 0.487, 19.449], [0.908, 2.338, 20.484], [7.238, 9.269, 24.276], [7.522, 0.792, 17.544], [3.457, 2.273, 22.89], [5.985, 9.268, 22.693], [9.819, 4.022, 23.168], [0.69, 0.522, 24.644], [7.372, 0.331, 20.691], [8.706, 9.272, 22.882], [4.857, 3.977, 20.961], [4.798, 9.234, 19.058], [4.568, 7.525, 23.181], [2.125, 0.576, 20.809], [8.386, 7.521, 24.699], [3.131, 4.023, 24.703], [10.069, 5.906, 19.091], [5.943, 4.025, 24.651], [2.412, 5.765, 18.974], [8.384, 4.022, 24.695], [1.981, 9.271, 24.276], [2.131, 3.972, 20.748], [0.689, 7.522, 24.644], [4.85, 5.9, 19.126], [10.09, 4.024, 21.029], [6.221, 5.792, 20.586], [4.314, 3.986, 17.318], [3.637, 4.085, 19.341], [0.732, 5.766, 22.687], [7.358, 4.092, 20.75], [1.982, 5.77, 24.275], [7.238, 5.772, 24.276], [1.357, 4.111, 16.618], [4.844, 0.5, 21.042], [8.336, 2.144, 19.615], [9.82, 0.523, 23.17], [3.454, 9.275, 22.89], [3.13, 0.523, 24.706], [3.455, 5.774, 22.889], [0.729, 2.27, 22.688], [8.386, 0.521, 24.698], [4.57, 0.523, 23.182], [10.108, 0.551, 20.84], [8.791, 7.505, 19.604], [0.922, 9.347, 20.536], [6.174, 9.213, 20.562], [4.571, 4.025, 23.179], [5.234, 2.066, 19.022], [6.222, 2.287, 17.161], [4.776, 7.547, 21.061], [0.731, 9.268, 22.688], [8.702, 2.272, 22.882], [1.983, 2.272, 24.275], [3.129, 7.523, 24.704], [0.963, 5.716, 20.534], [6.446, 6.227, 16.344], [10.588, 3.188, 18.716], [1.085, 8.772, 16.346], [9.761, 2.439, 15.894], [2.509, 2.206, 18.861], [9.177, 2.128, 13.31], [10.018, 9.105, 19.063], [3.035, 4.633, 16.092], [7.43, 3.71, 17.755], [8.487, 3.436, 14.688], [7.569, 9.076, 18.962], [10.108, 7.531, 21.105], [3.204, 6.367, 15.718], [0.628, 2.259, 17.07], [6.809, 2.96, 15.309], [4.666, 1.34, 16.066], [10.05, 6.395, 12.948], [8.651, 0.291, 19.018], [2.06, 7.526, 20.803], [6.244, 9.938, 14.157]]}, "run_times": ["melt and quench of 2 cells with the learned potential PET-MAD, 64 runs (164 atoms): 2,175 to 7,073 s each on 4 vCPUs (AMD EPYC, Intel Xeon).", "r²SCAN relaxation, 127 runs (164 atoms): 113 to 1,420 s each on 16 vCPUs (AMD EPYC, Intel Xeon).", "HSE06 single point, 4 runs (164 atoms): 481 to 994 s each on 16 vCPUs (AMD EPYC, Intel Xeon)."]}